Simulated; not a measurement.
{"subject": "Diffusion of one In adatom on monolayer 1T-HfS₂", "series": ["Adatoms on monolayer 1T-HfS₂, in which the adatom changes", "In adatoms on free-standing monolayers, in which the monolayer changes"], "substrate": "The cell has Hf₁₆S₃₂ and one adatom, in 14.53 × 14.53 Å at 60°, and is 18.4 Å high. The sheet is free-standing, with no atom held, and its unstrained r²SCAN+rVV10 lattice constant is 3.634 Å. The clean slab was relaxed in each semilocal method, also from one random shake, which found nothing lower by over 0.02 eV.", "method": {"r²SCAN+rVV10": "Plane-wave PAW in our DFT code, with a cutoff of 450 eV (the middle of a smooth one), 2 × 2 k-points centred on Γ, Gaussian smearing of 0.01 eV extrapolated to zero, and a dipole correction. Spin is collinear, with a free moment. Each site and saddle is converged to 0.03 eV/Å on DFT's own forces, and each saddle's DFT curvature along its path is negative or nearly zero, unless a doubt says otherwise. Forces had an SCF tolerance of 1e-6 eV an atom, which is looser than the default. Each energy had the default, and the program's search for lower electronic states.", "rev-vdW-DF2": "Converged in the same way at its own lattice constant (-0.1%), with a cutoff of 420 eV. Its points began at r²SCAN+rVV10's, and it had no search of its own for other sites or paths.", "PBEsol": "Converged in the same way at its own lattice constant (-1.0%), with a cutoff of 420 eV. Its points began at r²SCAN+rVV10's, and it had no search of its own for other sites or paths.", "HSE06+D3(BJ)": "Single points on r²SCAN+rVV10's structures, at 420 eV, with the search for lower electronic states. D3 has its published weights, under which its coefficients can jump along a path, so the barriers are HSE06's without it. Only each route's highest saddle was repeated.", "search": "The learned potential PET-MAD-S v1.6.0, corrected to this case's 16 r²SCAN+rVV10 points, proposed the structures. From 8 unlike places it found 2 sites and traced 1 path between sites. Exchange with the surface's atoms isn't covered. Every energy here is DFT's, but which sites a saddle joins, and the stability of each point in other directions, rest on that corrected potential.", "left_out": "The energies have no zero-point or thermal part, and no spin–orbit coupling. The cell is neutral, and the surface has no defects but those named."}, "known_errors": ["Against 87 measured barriers on flat faces, mostly of metals, r²SCAN+rVV10's median error is 26% (0.08 eV), more often too high than too low, which misses our mark of 20%. Between cases that share an adatom or a substrate and differ by over 0.1 eV, it has the right order in 169 of 186 pairs, with a mean error of 47% of the mean difference. The measurements have errors too, and those of different laboratories sometimes differ severalfold. Only 9 of them aren't on metals (Ge(001), Si(001), TiO2(110), graphene), and there the median error is 31% (0.09 eV), or 26% in PBEsol.", "Against 26 measured adsorption energies of metal atoms, nearly all on metals, r²SCAN+rVV10's median error is 26% (0.53 eV; always guessing the measured median gives 15%), and it binds too strongly in 21. That misses our mark of 10%.", "A harder search from other starts, begun on another potential, was made for 10 random cases of this sort. It changed 1 of 8 barriers by over 0.03 eV (+0.03 eV), and 1 more had a value in only one of the searches. Rearranged structures are only met by chance, and it met one over 0.1 eV below the usual search's lowest in none of those cases. In one its lowest site was 0.4 eV (15%) higher.", "In 5 random cases on sheets, a wider cell changed barriers by a mean of 0.01 eV (2% of their mean size) and at most 0.02 eV, and adsorption energies by a mean of 0.03 eV (1% of their mean size) and at most 0.08 eV. In 1 case the larger cell gave no barrier."], "meanings": "An adsorption energy is from the clean slab and the free atom, and is negative where the atom binds. A barrier for hopping is the highest saddle on the lowest route that was found from the adatom's lowest site to a copy of it, less that site's energy. A structure counts as rearranged, and not as a site, if an atom of the slab has left its place, or if the adatom lies over 2 Å below where it would touch the slab from above (by covalent radii).", "doubts": ["Some of these results are doubtful; see the notes after them."], "energies_eV": {"barrier for hopping, in the easiest direction": {"r²SCAN+rVV10": 0.107, "rev-vdW-DF2": 0.093, "PBEsol": 0.13, "HSE06": 0.091}, "adsorption energy": {"r²SCAN+rVV10": -2.263, "rev-vdW-DF2": -2.336, "PBEsol": -2.507, "HSE06+D3(BJ)": -2.281}}, "agreement_between_methods": ["The barrier for hopping spans 0.039 eV among these 4 methods, or 37% of their mean size.", "The adsorption energy spans 0.244 eV among these 4 methods, or 10% of their mean size.", "They agree on the sign of each energy that more than one of them gives."], "second_code": "r²SCAN+rVV10 single points in VASP, on our DFT code's structures in that functional, at 600 eV and with its own PAW datasets, put the barrier for hopping in the easiest direction at 0.107 eV. That is +0.000 eV (+0%) from our DFT code's, and VASP's largest force on a free atom is 0.06 eV/Å.", "rates_per_second": {"about": "At 25, 100, 250 and 400 °C, for crossing one copy of that saddle from the site that its barrier counts from, by transition-state theory with no tunnelling or recrossing. Every method takes r²SCAN+rVV10's prefactors, which treat the adatom alone, on a held slab, as a quantum harmonic oscillator. The prefactors haven't been checked against measurements, and an error of 0.1 eV in a barrier changes a rate 49-fold at 25 °C and 5.6-fold at 400 °C.", "hopping, in the easiest direction": {"prefactor": "1.1e12, 1.1e12, 1.1e12, 1.1e12 (from vibrations of 1.5, 1.5 and 2.7 THz at the site, and 1.8 and 2.9 THz across the saddle)", "note": "The barrier is under 3 kT from 100 °C in rev-vdW-DF2 and HSE06, and from 250 °C in r²SCAN+rVV10 and PBEsol. The motion is then no longer by separate hops, and the rate is only a scale.", "r²SCAN+rVV10": "1.8e10, 4.1e10, 1.1e11, 1.8e11", "rev-vdW-DF2": "3.0e10, 6.3e10, 1.4e11, 2.3e11", "PBEsol": "7.2e9, 2.0e10, 6.4e10, 1.2e11", "HSE06": "3.3e10, 6.7e10, 1.5e11, 2.4e11", "fastest_over_slowest": "4.6, 3.4, 2.4, 2"}}, "routes_in_r²SCAN+rVV10": {"barrier for hopping, in the easiest direction": "Routes of this height span the whole plane. On the corrected potential one of them has 2 moves, of 2.1 and 2.1 Å, and advances by (1.8, -3.2) Å."}, "sites_and_saddles_in_r²SCAN+rVV10": {"lowest site": {"place": "the site above a chalcogen of the lower plane", "nearest_neighbours_A": "3 S at 2.89", "height_over_the_clean_slab's_outermost_atom_A": 2.0, "most_displaced_atom_of_the_slab": "Hf, by 0.09 Å", "adatom's_Bader_charge_e": 0.75, "adatom's_Hirshfeld_moment_muB": 0.0, "atoms_around_the_adatom_A": "In 0.00 0.00 0.00; S -1.80 -1.04 -2.01; S 0.00 2.07 -2.01; S 1.80 -1.04 -2.01; Hf 0.00 -2.12 -3.52; Hf -1.84 1.06 -3.52; Hf 1.84 1.06 -3.52"}, "saddle of the hop": {"energy_over_the_lowest_site_eV": 0.107, "place": "1.0 Å from the site above Hf", "nearest_neighbours_A": "2 S at 2.80, 1 S at 3.72, 1 S at 3.77, 1 Hf at 3.85", "height_over_the_clean_slab's_outermost_atom_A": 2.1, "most_displaced_atom_of_the_slab": "Hf, by 0.17 Å", "adatom's_Bader_charge_e": 0.74, "adatom's_Hirshfeld_moment_muB": 0.0, "cell's_moment_muB": 0.47, "adatom's_rough_share_of_the_motion_along_the_path": 0.97, "atoms_around_the_adatom_A": "In 0.00 0.00 0.00; S -0.88 -1.56 -2.15; S 0.91 1.55 -2.15; S -2.65 1.53 -2.12; S 2.71 -1.57 -2.10; Hf -0.90 0.52 -3.71"}, "other site 1": {"energy_over_the_lowest_site_eV": 0.018, "place": "the site above Hf", "nearest_neighbours_A": "3 S at 2.91, 1 Hf at 3.68", "height_over_the_clean_slab's_outermost_atom_A": 2.03, "most_displaced_atom_of_the_slab": "Hf, by 0.21 Å", "adatom's_Bader_charge_e": 0.73, "adatom's_Hirshfeld_moment_muB": 0.0, "cell's_moment_muB": 0.48, "atoms_around_the_adatom_A": "In 0.00 0.00 0.00; S 1.77 1.02 -2.07; S -1.77 1.02 -2.07; S 0.00 -2.05 -2.07; Hf 0.00 0.00 -3.68; S 0.00 4.17 -2.02; S 3.61 -2.09 -2.02; S -3.61 -2.09 -2.02"}}, "clean_surface": {"band_edges_on_a_Γ_centred_3x3_mesh_from_the_vacuum_eV": {"r²SCAN+rVV10": [-6.71, -5.08], "HSE06+D3(BJ)": [-7.02, -4.89]}, "the_same_at_the_k_points_of_the_adatom's_runs,_which_can_miss_the_edges": {"r²SCAN+rVV10": [-6.71, -5.08], "HSE06+D3(BJ)": [-7.02, -4.89]}}, "free_atom": {"moment_muB": {"r²SCAN+rVV10": 1.0, "rev-vdW-DF2": 1.0, "PBEsol": 1.0, "HSE06+D3(BJ)": 1.0}}, "notes_on_the_results": {"doubts": ["In r²SCAN+rVV10 the lowest site, saddle of the hop and other site 1 have partly filled or nearly touching levels, so the energy and moment there may depend on the cell and the k-mesh, and no polaron was sought.", "For the lowest site, the program warned in HSE06+D3(BJ) that D3's coefficients switch near this geometry, which affects the adsorption energy.", "For the lowest site and saddle of the hop, the program warned in HSE06+D3(BJ) of excitonic instability.", "For the lowest site and saddle of the hop, the program warned in HSE06+D3(BJ) that the state's uneven filling of the k-points may be an artefact of exact exchange.", "In HSE06+D3(BJ) the lowest site and saddle of the hop have partly filled or nearly touching levels, so the energy and moment there may depend on the cell and the k-mesh, and no polaron was sought."]}, "run_times": ["r²SCAN+rVV10 scan of a sheet's lattice constant in our DFT code (3 atoms): 15 s on 8 vCPUs (AMD EPYC).", "r²SCAN+rVV10 relaxation of a clean slab in our DFT code (48 atoms): 100 s on 16 vCPUs (AMD EPYC).", "search for sites and paths on the learned potential PET-MAD-S v1.6.0 (49 atoms): 29 s on 8 vCPUs (AMD EPYC).", "r²SCAN+rVV10 single points that steer the search in our DFT code, 4 runs (49 atoms): 12 to 19 s each on one H100.", "search for sites and paths on the learned potential PET-MAD-S v1.6.0, corrected to the DFT points so far, 2 runs (49 atoms): 123 to 141 s each on 8 vCPUs (AMD EPYC, Intel Xeon).", "r²SCAN+rVV10 points that settle a minimum, and its search for lower states, in our DFT code, 2 runs (49 atoms): 37 to 43 s each on one H100.", "r²SCAN+rVV10 points that settle a saddle, and its search for lower states, in our DFT code (49 atoms): 48 s on one H100.", "r²SCAN+rVV10 single point of a clean slab, with the search for lower states, in our DFT code (48 atoms): 96 s on 16 vCPUs (AMD EPYC).", "r²SCAN+rVV10 states of a free atom in our DFT code (1 atoms): 169 s on 8 vCPUs (AMD EPYC).", "r²SCAN+rVV10 single point of a clean slab, for its band edges, in our DFT code (48 atoms): 9 s on one H200.", "r²SCAN+rVV10 single points for the adatom's vibrations in our DFT code, 2 runs (49 atoms): 18 to 26 s each on one H100.", "rev-vdW-DF2 scan of a sheet's lattice constant in our DFT code (3 atoms): 22 s on 8 vCPUs (AMD EPYC).", "rev-vdW-DF2 relaxation of a clean slab in our DFT code, 2 runs (48 atoms): 21 to 74 s each on 16 vCPUs (AMD EPYC).", "rev-vdW-DF2 single point of a clean slab, with the search for lower states, in our DFT code (48 atoms): 48 s on 16 vCPUs (AMD EPYC).", "rev-vdW-DF2 states of a free atom in our DFT code (1 atoms): 131 s on 8 vCPUs (AMD EPYC).", "rev-vdW-DF2 points that settle a minimum, and its search for lower states, in our DFT code, 2 runs (49 atoms): 25 to 31 s each on one H100.", "rev-vdW-DF2 points that settle a saddle, and its search for lower states, in our DFT code (49 atoms): 30 s on one H100.", "PBEsol scan of a sheet's lattice constant in our DFT code (3 atoms): 12 s on 8 vCPUs (AMD EPYC).", "PBEsol relaxation of a clean slab in our DFT code, 2 runs (48 atoms): 11 to 49 s each on 16 vCPUs (AMD EPYC).", "PBEsol single point of a clean slab, with the search for lower states, in our DFT code (48 atoms): 43 s on 16 vCPUs (AMD EPYC).", "PBEsol states of a free atom in our DFT code (1 atoms): 49 s on 8 vCPUs (AMD EPYC).", "PBEsol points that settle a minimum, and its search for lower states, in our DFT code, 2 runs (49 atoms): 31 to 43 s each on one H100.", "PBEsol points that settle a saddle, and its search for lower states, in our DFT code (49 atoms): 38 s on one H100.", "HSE06+D3(BJ) single point of a clean slab, with the search for lower states, in our DFT code (48 atoms): 32 s on one H200.", "HSE06+D3(BJ) states of a free atom in our DFT code (1 atoms): 73 s on 8 vCPUs (AMD EPYC).", "HSE06+D3(BJ) single point of a clean slab, for its band edges, in our DFT code (48 atoms): 13 s on one H200.", "HSE06+D3(BJ) single points, with the search for lower states, in our DFT code (49 atoms): 100 s on one H100."]}